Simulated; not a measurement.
{"formula": "CsNaCdS2", "space_group": "I-4m2", "property": "spin–orbit splittings at the band edges", "method": {"name": "r²SCAN with spin–orbit coupling", "program": "dft", "known_error": "In our tests on 11 semiconductors with no atom heavier than tellurium, r²SCAN's split-off energies were typically 5% under the measured ones (in Carrier and Wei, arXiv:cond-mat/0403409), while its gaps are usually too narrow, and its spin splittings have had only one test against measurement (Sakano et al., arXiv:1205.3005)."}, "notes": ["The bands, and so the gap, were made self-consistent with spin–orbit coupling, with no atom moved.", "The remaining notes are on the crystal's structure and ground state.", "The gap in r²SCAN+rVV10 is typically 20 to 30% too narrow, by our tests."], "structure": {"cell": {"a": 4.395, "c": 14.125}, "sites": [["Cs", "2a", 0, 0, 0], ["Na", "2c", 0, 0.5, 0.25], ["Cd", "2d", 0, 0.5, 0.75], ["S", "4e", 0, 0, 0.3529]], "relaxed_in": "r²SCAN+rVV10", "starting_structure": "a calculated one from the Open Quantum Materials Database"}, "values": {"r²SCAN_gap_without_the_coupling_eV": 2.26, "r²SCAN_gap_with_the_coupling_eV": 2.25, "valence_top_at": "Γ", "conduction_bottom_at": "Γ", "valence_spin_splitting_meV": 0, "valence_spin_splitting_coefficient_α_eV_Å": "under 0.05", "conduction_spin_splitting_meV": 0, "conduction_spin_splitting_coefficient_α_eV_Å": "under 0.05"}, "ground_state": {"method": "r²SCAN+rVV10", "program": "dft", "energy_above_hull_meV_per_atom": 2, "magnetic_order": "none"}, "notes_on_the_results": {"notes": ["Without the coupling, the valence edge at Γ has three levels within 180 meV. With it, the second pair of levels there lies 159 meV lower than the first, and the third 224 meV lower. The closest fit to one threefold level has a split-off energy of 86 meV. That doesn't count as a value, since unrelated levels can fit an energy so far under their spread by chance.", "Without the coupling, the conduction edge isn't a threefold level that lies clear of the other bands, so it gets no split-off energy.", "Spins at the valence edge: the band's two branches lie within 1 meV of each other. Near Γ they have no splitting that is linear in k, or one with a coefficient under 0.05 eV Å. The fit gives about 0.024, which is too small to be resolved here.", "Spins at the conduction edge: the band's two branches lie within 1 meV of each other. Near Γ they have no splitting that is linear in k, or one with a coefficient under 0.05 eV Å."]}, "run_times": {"this_property": ["r²SCAN single point, 2 runs (5 atoms): 6 s (64 k-points) and 8 s (288 k-points) on 4 vCPUs (Intel Xeon).", "r²SCAN single point with band energies, 2 runs (5 atoms, 64 k-points): 6 s (bands at 3 k-points) and 9 s (bands at 54 k-points) on 4 vCPUs (Intel Xeon).", "r²SCAN+SOC single point with band energies (5 atoms, 64 k-points, with a search for the band edges over many further k-points): 15 s on 16 vCPUs (Intel Xeon).", "Together these used 5.9 vCPU-minutes."]}}